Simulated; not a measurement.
{"formula": "ZnPt3O6", "space_group": "Cmmm", "property": "infrared spectrum", "method": {"name": "r²SCAN, from the harmonic vibrations at Γ and the Born charges", "program": "dft", "known_error": "In our tests of r²SCAN on 200 measured infrared and Raman lines of 41 crystals, half of the frequencies were within 1.6% and nine in ten within 7%, soft ones worst, but no intensity was compared with a measurement."}, "notes": ["By symmetry, the optical modes are 3Ag + 3B1g + B2g + 2B3g, seen in Raman spectra alone; 4B1u + 6B2u + 6B3u, seen in infrared spectra alone; and 2Au, seen in neither.", "The lines are at their harmonic, transverse frequencies. Stability away from Γ wasn't calculated. Only some are described one by one, mostly the strongest. Intensities are areas, averaged over directions and for a mole of the formula as it's written. A relative one has the largest as 100, and is null where symmetry forbids the line. Brackets give the direction of the field that is absorbed. Only the main shares of the kinetic energy are given. A line with no motion named may still stretch bonds.", "The values leave out spin–orbit coupling.", "The remaining notes are on the crystal's structure and ground state.", "The gap of an oxide of Zn, Cd, In or tetravalent Sn in r²SCAN is often half the real one."], "values": {"infrared_active_lines": 16, "strongest_line_cm-1": 639, "its_intensity_km_per_mol": 1597, "total_intensity_km_per_mol": 3806, "highest_polar_longitudinal_frequency_cm-1": 740, "lines": [{"frequency_cm-1": 100, "symmetry": "B3u (∥ a)", "relative_intensity": 4, "raman_active": false, "kinetic_energy": "Zn 85%"}, {"frequency_cm-1": 120, "symmetry": "B1u (∥ c)", "relative_intensity": 5, "raman_active": false, "kinetic_energy": "Zn 79%, Pt 20%"}, {"frequency_cm-1": 123, "symmetry": "B2u (∥ b)", "relative_intensity": 7, "raman_active": false, "kinetic_energy": "Zn 49%, Pt 48%"}, {"frequency_cm-1": 386, "symmetry": "B1u (∥ c)", "relative_intensity": 9, "raman_active": false, "kinetic_energy": "O 94%"}, {"frequency_cm-1": 524, "symmetry": "B3u (∥ a)", "relative_intensity": 10, "raman_active": false, "kinetic_energy": "O 86%"}, {"frequency_cm-1": 534, "symmetry": "B2u (∥ b)", "relative_intensity": 14, "raman_active": false, "kinetic_energy": "O 85%, Pt 15%"}, {"frequency_cm-1": 617, "symmetry": "B3u (∥ a)", "relative_intensity": 58, "raman_active": false, "kinetic_energy": "O 96%", "motion": "stretches Pt–O"}, {"frequency_cm-1": 639, "symmetry": "B1u (∥ c)", "relative_intensity": 100, "raman_active": false, "kinetic_energy": "O 91%", "motion": "stretches Pt–O"}, {"frequency_cm-1": 711, "symmetry": "B2u (∥ b)", "relative_intensity": 19, "raman_active": false, "kinetic_energy": "O 93%", "motion": "stretches Pt–O"}, {"frequency_cm-1": 741, "symmetry": "Ag", "relative_intensity": null, "raman_active": true, "kinetic_energy": "O 100%", "motion": "stretches Pt–O"}], "all_absorbing_lines_cm-1": [100, 120, 123, 148, 163, 208, 210, 241, 386, 429, 524, 534, 617, 639, 711, 736], "their_relative_intensities": [4, 5, 7, 2, 0, 3, 0, 1, 9, 2, 10, 14, 58, 100, 19, 5]}, "structure": {"cell": {"a": 7.112, "b": 9.937, "c": 3.174}, "sites": [["Zn", "2a", 0, 0, 0], ["Pt", "2b", 0.5, 0, 0], ["Pt", "4f", 0.25, 0.25, 0.5], ["O", "4j", 0, 0.1492, 0.5], ["O", "8p", 0.2109, 0.3722, 0]], "relaxed_in": "r²SCAN", "starting_structure": "a calculated one from the Materials Project"}, "ground_state": {"method": "r²SCAN", "program": "dft", "energy_above_hull_meV_per_atom": 0, "magnetic_order": "none"}, "notes_on_the_results": {"notes": ["The Born charges, as means over directions and each element's atoms, are 2.51 for Zn, 2.06 for Pt and −1.45 for O."]}, "run_times": {"this_property": ["r²SCAN DFPT Γ-point phonons, permittivity and Born charges with their ground state (10 atoms, 336 k-points, 1,344-point k-mesh for the field's response in a reduced basis): 8.1 min on 16 vCPUs (AMD EPYC)."]}}